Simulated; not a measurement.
{"material": "amorphous SiO₂/largely crystalline HfO₂ with an oxide layer of Sn", "family": "dipole layers between amorphous silica and largely crystalline hafnia", "design": {"dopant": "Sn", "codopant": null, "share": 50}, "added_cations_1e14_per_cm2": {"Sn": 7.26}, "method": "Learned potentials made this structure. NEP89 quenched the two films, and PET-MAD relaxed them, and then, with every mass set to 25 u, melted the middle of the stack at 5000 K, held it at 3200 K for 4.5 ps, cooled it to 1400 K in 9 ps and then to 100 K, and relaxed it. r²SCAN at 500 eV (PAW, Γ point, dipole correction) then relaxed it for up to 12 steps, towards 0.12 eV/Å. Atoms tagged 0 stayed where the potentials put them, and those tagged 2 moved as one body. The undoped stacks' and crystalline oxides' values were calculated beforehand in the DFT code, with the same PAW files. A threshold shift is the vacuum step of a blank, which is the same stack with a layer of HfO₂, less this stack's.", "check_against_measurements": "This method missed its check: for six elements, differences between mean shifts were 0.32 V off, where 0.25 was allowed and predicting no change gives 0.44. That supports a large change's direction, and not its size. The other quantities are unchecked. No measured shift was compared for Sn.", "limits": "There is no silicon channel, gate metal or fixed charge, and the layer was put at the interface by hand. The potentials have no explicit long-range electrostatics. PET-MAD's energies favour large dipoles more than r²SCAN's do, so it probably exaggerates differences between layers. The slab's free faces can set its gap. The melt's height is fixed by an assumed volume for each oxide, which the added thickness mostly repeats.", "note": "This is one small glass. Its step scatters from glass to glass by 0.6 to 1.2 V, depending on the layer, so only the mean of many is a prediction. A state's shares are as the DFT code divides it among the atoms, and another division would give other shares.", "zero_of_the_shifts": "The blank only adds HfO₂ to HfO₂, which should shift nothing, yet its vacuum step lies 0.26 ± 0.05 V from that of the stack with no layer, for an unknown cause. So the zero of these shifts is unsure by about that much, and those from the blank were mostly more negative than the measured ones. This layer's mean shift is negative from the blank and positive from the stack with no layer, so the calculation doesn't show which way it moves a threshold.", "threshold_shift_of_all_cells_V": {"mean": -0.005, "standard_error": 0.066, "cells": 121, "mean_from_the_stack_with_no_layer": 0.246}, "r2SCAN": {"vacuum_step_hafnia_less_silica_eV": -1.083, "slab_gap_eV": 2.008, "highest_filled_state_shares": {"O": 0.95, "Si": 0.0, "Hf": 0.03, "Sn": 0.02}, "lowest_empty_state_shares": {"O": 0.51, "Si": 0.03, "Hf": 0.02, "Sn": 0.44}, "threshold_shift_V": 0.108, "largest_force_left_eV_per_angstrom": 0.466, "dopants": {"Sn": {"effective_coordination_number": 4.82, "oxygen_bond_angstrom": 2.015, "share_of_its_oxygens_on_Si": 0.27, "share_of_its_oxygens_on_Hf": 0.73}}, "Si_O_Si_bridges": 42, "oxygens_on_one_Si": 12, "O_O_bonds": 0}, "structure_from_the_learned_potentials": {"cell_angstrom": [10.5, 10.5, 30.0], "elements": "O O O O O O Si O Si Si Si O O O O O Si Si Si O O O O O O Si Si Si O O O Si O O O O Si O O O O Si O O O O Si Si O O Si Si O O Si O O O O O Si Si Si Si O O O Si O O O Si O O Hf O O Hf O Hf O O O Hf O Hf O O O O Hf O Hf Hf Hf Hf O O O O O O Hf O O O Hf O Hf O O O O Hf O O Hf Hf O O O Hf O O Hf O Hf O O O Hf Hf O O O Hf Hf O O O O Hf O O O Sn Sn Sn O O O Sn O Sn O O O O O O O O O O Sn Sn Sn O", "tags": "101110011011010001010010011000100001011110010000100011110011111001010101211122122221221112212111211211222111121122221212211221122111221221112221111111111111111111111111", "positions_angstrom": [[7.577, 2.527, 10.028], [5.072, 6.774, 6.76], [4.834, 6.496, 10.688], [7.598, 4.179, 11.871], [10.487, 7.261, 14.155], [7.881, 7.636, 6.422], [1.552, 8.604, 6.765], [6.462, 8.328, 11.226], [4.264, 5.164, 10.033], [4.148, 9.952, 6.598], [9.332, 9.487, 10.828], [0.869, 4.811, 12.524], [2.979, 3.093, 6.667], [4.084, 0.27, 12.894], [3.766, 5.393, 8.49], [9.77, 1.144, 8.854], [4.413, 2.364, 6.898], [5.017, 7.723, 11.727], [8.202, 1.289, 9.258], [5.434, 4.055, 10.121], [1.189, 4.68, 8.249], [5.832, 3.13, 6.59], [4.644, 0.1, 16.66], [2.469, 7.542, 7.63], [9.342, 5.638, 5.701], [1.831, 5.699, 11.585], [4.211, 1.554, 11.953], [9.357, 4.074, 6.148], [6.7, 7.83, 8.614], [0.802, 9.751, 7.628], [1.176, 6.451, 10.249], [0.252, 5.694, 9.11], [4.373, 0.968, 6.05], [9.897, 6.681, 8.109], [2.63, 5.498, 6.166], [7.435, 6.033, 10.191], [3.447, 0.871, 9.052], [7.474, 10.455, 16.682], [0.329, 9.913, 10.265], [2.98, 4.748, 10.914], [8.81, 6.454, 12.362], [7.42, 2.819, 6.87], [1.883, 1.278, 8.868], [3.108, 2.601, 12.527], [0.444, 3.66, 6.06], [4.423, 2.023, 8.487], [1.805, 4.212, 6.792], [0.62, 0.262, 8.868], [8.024, 8.106, 14.447], [3.784, 10.035, 8.19], [9.432, 7.019, 6.569], [6.34, 7.835, 7.036], [5.679, 2.246, 11.914], [9.709, 4.929, 10.156], [7.324, 7.616, 10.052], [1.197, 1.918, 14.259], [8.34, 2.939, 5.462], [7.462, 1.465, 7.803], [2.358, 6.743, 12.748], [3.756, 0.864, 10.588], [2.612, 2.684, 14.062], [8.508, 5.361, 11.195], [10.246, 2.474, 14.769], [3.541, 6.37, 7.215], [8.438, 3.956, 7.546], [8.172, 0.078, 10.371], [2.795, 9.296, 5.892], [6.551, 3.277, 11.01], [5.598, 9.187, 6.472], [8.845, 8.171, 10.042], [0.24, 7.899, 6.026], [9.17, 7.715, 13.348], [7.914, 3.056, 22.52], [9.371, 4.763, 20.894], [2.808, 6.602, 20.503], [1.596, 0.461, 16.912], [7.914, 10.057, 22.52], [4.075, 1.302, 23.017], [9.351, 3.114, 18.674], [1.41, 6.551, 24.112], [7.958, 1.304, 24.477], [10.442, 6.553, 22.718], [10.441, 3.053, 22.72], [7.984, 10.288, 20.293], [2.705, 4.802, 24.488], [1.41, 3.051, 24.113], [6.356, 7.458, 20.21], [6.992, 4.721, 19.898], [1.429, 2.658, 19.009], [7.957, 4.804, 24.475], [6.665, 3.051, 24.107], [3.894, 6.627, 18.813], [9.328, 4.802, 23.004], [3.25, 3.093, 19.655], [0.995, 5.533, 14.429], [5.36, 8.07, 18.626], [0.264, 1.302, 24.533], [9.251, 10.336, 18.776], [9.022, 8.475, 20.709], [5.518, 1.301, 24.538], [0.628, 5.334, 16.887], [1.417, 8.101, 20.425], [1.411, 10.051, 24.113], [0.263, 4.803, 24.534], [2.664, 6.555, 22.531], [7.048, 1.653, 19.503], [7.948, 6.405, 20.361], [4.587, 2.418, 18.258], [4.495, 3.508, 16.322], [10.44, 10.051, 22.721], [9.436, 6.59, 18.951], [3.583, 1.318, 20.716], [5.188, 10.052, 22.725], [6.664, 6.55, 24.106], [2.705, 1.305, 24.489], [5.517, 8.3, 24.538], [2.824, 9.419, 16.88], [9.328, 1.302, 23.005], [3.263, 4.291, 17.651], [2.663, 3.056, 22.529], [7.915, 6.555, 22.52], [8.098, 3.154, 20.325], [1.691, 7.999, 17.763], [2.705, 8.304, 24.486], [4.077, 8.301, 23.015], [3.929, 8.309, 20.965], [10.447, 8.541, 18.987], [5.517, 4.801, 24.538], [7.957, 8.303, 24.474], [3.354, 9.131, 14.765], [2.726, 9.919, 20.399], [0.247, 1.274, 18.128], [0.263, 8.3, 24.535], [5.188, 3.051, 22.725], [3.727, 4.703, 20.863], [6.665, 10.05, 24.107], [9.328, 8.301, 23.004], [9.089, 1.344, 20.975], [5.196, 5.153, 15.58], [3.728, 9.545, 18.698], [5.189, 6.551, 22.723], [4.075, 4.801, 23.016], [2.663, 10.058, 22.53], [1.558, 5.456, 19.406], [9.925, 8.554, 17.017], [8.131, 8.542, 16.374], [7.775, 1.39, 15.299], [2.244, 8.936, 12.768], [2.649, 4.126, 14.762], [6.946, 7.53, 17.502], [10.218, 4.061, 14.814], [10.351, 4.805, 18.666], [5.244, 7.285, 13.288], [5.966, 0.972, 17.947], [6.582, 0.379, 14.106], [9.007, 1.91, 13.861], [2.525, 6.562, 15.503], [3.829, 2.015, 14.992], [1.073, 10.37, 19.412], [6.309, 9.858, 19.138], [3.779, 8.681, 11.476], [4.472, 7.919, 16.684], [6.379, 2.396, 16.399], [9.764, 1.805, 16.234], [4.426, 6.894, 15.001], [4.761, 0.148, 14.695], [2.392, 6.102, 17.485], [9.42, 9.065, 12.395]]}, "structure_after_r2SCAN": {"cell_angstrom": [10.5, 10.5, 30.0], "elements": "O O O O O O Si O Si Si Si O O O O O Si Si Si O O O O O O Si Si Si O O O Si O O O O Si O O O O Si O O O O Si Si O O Si Si O O Si O O O O O Si Si Si Si O O O Si O O O Si O O Hf O O Hf O Hf O O O Hf O Hf O O O O Hf O Hf Hf Hf Hf O O O O O O Hf O O O Hf O Hf O O O O Hf O O Hf Hf O O O Hf O O Hf O Hf O O O Hf Hf O O O Hf Hf O O O O Hf O O O Sn Sn Sn O O O Sn O Sn O O O O O O O O O O Sn Sn Sn O", "tags": "101110011011010001010010011000100001011110010000100011110011111001010101211122122221221112212111211211222111121122221212211221122111221221112221111111111111111111111111", "positions_angstrom": [[7.609, 2.579, 9.981], [5.072, 6.774, 6.76], [5.075, 6.498, 10.608], [7.582, 4.218, 11.843], [10.462, 7.221, 14.242], [7.881, 7.636, 6.422], [1.552, 8.604, 6.765], [6.74, 8.265, 11.239], [4.283, 5.224, 10.034], [4.148, 9.952, 6.598], [9.395, 9.521, 10.835], [0.938, 5.162, 12.587], [2.979, 3.093, 6.667], [4.233, 0.257, 12.89], [3.766, 5.393, 8.49], [9.77, 1.144, 8.854], [4.413, 2.364, 6.898], [5.236, 7.783, 11.528], [8.202, 1.289, 9.258], [5.363, 4.028, 10.178], [1.189, 4.68, 8.249], [5.832, 3.13, 6.59], [4.785, 0.446, 16.689], [2.469, 7.542, 7.63], [9.342, 5.638, 5.701], [1.791, 6.026, 11.559], [4.314, 1.544, 11.886], [9.357, 4.074, 6.148], [6.7, 7.83, 8.614], [0.802, 9.751, 7.628], [1.128, 6.581, 10.164], [0.252, 5.694, 9.11], [4.373, 0.968, 6.05], [9.897, 6.681, 8.109], [2.63, 5.498, 6.166], [7.614, 6.015, 10.067], [3.447, 0.871, 9.052], [7.69, 10.312, 16.553], [0.387, 9.974, 10.304], [3.032, 5.096, 11.038], [8.866, 6.438, 12.312], [7.42, 2.819, 6.87], [1.883, 1.278, 8.868], [3.262, 2.624, 12.434], [0.444, 3.66, 6.06], [4.423, 2.023, 8.487], [1.805, 4.212, 6.792], [0.62, 0.262, 8.868], [8.013, 8.024, 14.385], [3.784, 10.035, 8.19], [9.432, 7.019, 6.569], [6.34, 7.835, 7.036], [5.796, 2.159, 11.856], [9.811, 4.857, 10.191], [7.509, 7.597, 9.952], [1.507, 1.961, 14.269], [8.34, 2.939, 5.462], [7.462, 1.465, 7.803], [2.155, 7.309, 12.549], [3.771, 0.821, 10.588], [2.836, 2.845, 13.982], [8.582, 5.328, 11.167], [10.513, 2.404, 14.76], [3.541, 6.37, 7.215], [8.438, 3.956, 7.546], [8.198, 0.105, 10.41], [2.795, 9.296, 5.892], [6.573, 3.283, 10.974], [5.598, 9.187, 6.472], [8.974, 8.247, 9.936], [0.24, 7.899, 6.026], [9.226, 7.673, 13.324], [8.478, 2.974, 22.396], [9.933, 4.631, 20.73], [3.316, 6.549, 20.379], [1.901, 0.634, 16.868], [8.477, 9.975, 22.396], [4.639, 1.22, 22.893], [9.687, 3.035, 18.542], [1.973, 6.469, 23.988], [8.521, 1.222, 24.353], [11.005, 6.471, 22.594], [11.004, 2.971, 22.596], [8.423, 10.196, 20.225], [3.268, 4.72, 24.364], [1.974, 2.969, 23.988], [6.919, 7.5, 20.066], [7.425, 4.658, 19.97], [1.732, 2.735, 19.04], [8.521, 4.721, 24.351], [7.228, 2.968, 23.982], [4.292, 6.64, 18.551], [9.891, 4.72, 22.88], [3.621, 3.018, 19.715], [1.065, 5.544, 14.594], [5.773, 8.047, 18.576], [0.827, 1.22, 24.409], [9.633, 10.246, 18.661], [9.538, 8.404, 20.611], [6.081, 1.219, 24.414], [0.951, 5.259, 16.824], [1.909, 8.038, 20.305], [1.974, 9.968, 23.989], [0.827, 4.721, 24.41], [3.227, 6.473, 22.407], [7.421, 1.563, 19.545], [8.42, 6.334, 20.28], [5.058, 2.526, 18.335], [4.983, 3.46, 16.39], [11.004, 9.969, 22.597], [9.888, 6.48, 18.866], [4.012, 1.233, 20.597], [5.752, 9.969, 22.601], [7.228, 6.468, 23.982], [3.268, 1.223, 24.365], [6.08, 8.218, 24.414], [3.062, 9.565, 16.927], [9.891, 1.22, 22.881], [3.587, 4.257, 17.462], [3.226, 2.974, 22.405], [8.478, 6.473, 22.395], [8.529, 3.059, 20.264], [2.033, 7.996, 17.628], [3.269, 8.222, 24.362], [4.64, 8.219, 22.891], [4.46, 8.228, 20.79], [10.83, 8.454, 18.876], [6.081, 4.719, 24.413], [8.52, 8.221, 24.35], [3.28, 9.524, 14.772], [3.129, 9.814, 20.32], [0.541, 1.269, 18.146], [0.826, 8.218, 24.41], [5.752, 2.969, 22.601], [4.232, 4.672, 20.72], [7.228, 9.968, 23.983], [9.892, 8.219, 22.88], [9.608, 1.248, 20.82], [5.621, 5.092, 15.468], [4.154, 9.528, 18.62], [5.752, 6.468, 22.599], [4.639, 4.719, 22.892], [3.226, 9.976, 22.406], [2.017, 5.455, 19.298], [10.18, 8.412, 16.931], [8.388, 8.413, 16.309], [8.101, 1.265, 15.261], [3.165, 8.904, 12.903], [2.752, 4.336, 14.474], [7.177, 7.298, 17.317], [10.369, 3.994, 14.802], [10.817, 4.654, 18.719], [4.919, 7.646, 13.203], [6.318, 0.963, 17.97], [6.728, 0.524, 14.03], [9.334, 1.766, 13.815], [2.93, 6.648, 15.416], [4.145, 2.275, 14.874], [1.514, 10.294, 19.254], [6.747, 9.807, 19.006], [4.053, 8.794, 11.126], [4.961, 8.334, 16.386], [6.812, 2.344, 16.42], [10.027, 1.697, 16.2], [4.903, 6.856, 15.13], [4.969, 0.354, 14.76], [2.7, 6.072, 17.377], [9.489, 9.023, 12.382]]}, "run_times": ["melt and quench of 2 cells with the learned potential PET-MAD, 64 runs (168 atoms): 2,210 to 6,397 s each on 4 vCPUs (AMD EPYC, Intel Xeon).", "r²SCAN relaxation, 126 runs (168 atoms): 108 to 1,826 s each on 16 vCPUs (AMD EPYC, Intel Xeon).", "HSE06 single point, 4 runs (168 atoms): 455 to 894 s each on 16 vCPUs (AMD EPYC, Intel Xeon)."]}